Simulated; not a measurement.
{"material": "amorphous SiO₂/largely crystalline HfO₂ with an oxide layer of 75% Ca and 25% Nb", "family": "dipole layers between amorphous silica and largely crystalline hafnia", "design": {"dopant": "Nb", "codopant": "Ca", "share": 75}, "added_cations_1e14_per_cm2": {"Ca": 5.44, "Nb": 1.81}, "method": "Learned potentials made this structure. NEP89 quenched the two films, and PET-MAD relaxed them, and then, with every mass set to 25 u, melted the middle of the stack at 5000 K, held it at 3200 K for 4.5 ps, cooled it to 1400 K in 9 ps and then to 100 K, and relaxed it. r²SCAN at 500 eV (PAW, Γ point, dipole correction) then relaxed it for up to 12 steps, towards 0.12 eV/Å. Atoms tagged 0 stayed where the potentials put them, and those tagged 2 moved as one body. The undoped stacks' and crystalline oxides' values were calculated beforehand in the DFT code, with the same PAW files. A threshold shift is the vacuum step of a blank, which is the same stack with a layer of HfO₂, less this stack's.", "check_against_measurements": "This method missed its check: for six elements, differences between mean shifts were 0.32 V off, where 0.25 was allowed and predicting no change gives 0.44. That supports a large change's direction, and not its size. The other quantities are unchecked. No measured shift was compared for Ca. No measured shift was compared for Nb.", "limits": "There is no silicon channel, gate metal or fixed charge, and the layer was put at the interface by hand. The potentials have no explicit long-range electrostatics. PET-MAD's energies favour large dipoles more than r²SCAN's do, so it probably exaggerates differences between layers. The slab's free faces can set its gap. The melt's height is fixed by an assumed volume for each oxide, which the added thickness mostly repeats.", "note": "This is one small glass. Its step scatters from glass to glass by 0.6 to 1.2 V, depending on the layer, so only the mean of many is a prediction. A state's shares are as the DFT code divides it among the atoms, and another division would give other shares.", "zero_of_the_shifts": "The blank only adds HfO₂ to HfO₂, which should shift nothing, yet its vacuum step lies 0.26 ± 0.05 V from that of the stack with no layer, for an unknown cause. So the zero of these shifts is unsure by about that much, and those from the blank were mostly more negative than the measured ones.", "threshold_shift_of_all_cells_V": {"mean": -0.777, "standard_error": 0.077, "cells": 128, "mean_from_the_stack_with_no_layer": -0.513}, "r2SCAN": {"vacuum_step_hafnia_less_silica_eV": -1.229, "slab_gap_eV": 3.233, "highest_filled_state_shares": {"Si": 0.05, "O": 0.94, "Hf": 0.0, "Nb": 0.0, "Ca": 0.01}, "lowest_empty_state_shares": {"Si": 0.0, "O": 0.34, "Hf": 0.15, "Nb": 0.5, "Ca": 0.01}, "threshold_shift_V": -0.549, "largest_force_left_eV_per_angstrom": 0.104, "dopants": {"Ca": {"effective_coordination_number": 4.99, "oxygen_bond_angstrom": 2.364, "share_of_its_oxygens_on_Si": 0.83, "share_of_its_oxygens_on_Hf": 0.17}, "Nb": {"effective_coordination_number": 3.95, "oxygen_bond_angstrom": 1.881, "share_of_its_oxygens_on_Si": 0.11, "share_of_its_oxygens_on_Hf": 0.67}}, "Si_O_Si_bridges": 42, "oxygens_on_one_Si": 12, "O_O_bonds": 0}, "structure_from_the_learned_potentials": {"cell_angstrom": [10.5, 10.5, 29.0], "elements": "Si O O Si O O O O O O O O O O Si O O O O Si O Si O Si O O O Si O O Si O Si Si O O O O O Si O O Si Si Si Si Si O O O O O O Si Si O O O Si Si Si Si O O O O O O Si Si O O O O O Hf O O Hf Hf O O O Hf Hf O Hf O Hf O O Hf O O O O O O O O O O Hf Hf O Hf O Hf Hf Hf O O Hf O O O O O O O O Hf O O O O O O Hf O O Hf O Hf Hf O Hf O Hf Hf Hf O O O Nb Ca Nb Ca O O O O O O O Ca O Ca Ca O O Ca O", "tags": "0110000011001011011111110101001001100110111010111110011011000011000001101222211212122212221112222212212111211111211122111211212112221111222121221111111111111111111", "positions_angstrom": [[5.218, 5.362, 7.986], [1.591, 6.166, 11.328], [8.441, 3.788, 9.328], [4.324, 3.213, 6.097], [1.137, 1.319, 5.913], [6.629, 0.207, 6.116], [0.399, 10.289, 8.067], [4.559, 6.758, 7.427], [1.815, 4.056, 13.027], [1.334, 10.319, 11.522], [2.836, 3.386, 5.455], [2.194, 7.564, 6.643], [0.896, 8.153, 9.849], [7.838, 1.337, 8.233], [1.055, 2.724, 9.201], [9.669, 6.113, 10.139], [4.456, 1.588, 6.226], [8.954, 9.3, 9.708], [5.676, 5.848, 12.086], [7.241, 1.158, 14.639], [5.389, 5.38, 9.552], [4.558, 9.766, 9.43], [3.825, 0.141, 10.626], [7.411, 2.878, 11.972], [0.028, 6.51, 5.495], [7.639, 9.43, 12.079], [10.154, 7.907, 7.648], [0.284, 7.038, 10.879], [5.563, 3.87, 5.221], [4.366, 4.037, 7.52], [2.462, 0.882, 11.232], [4.326, 9.26, 6.274], [7.028, 4.199, 5.923], [9.642, 4.871, 9.108], [10.226, 7.768, 12.166], [3.38, 8.829, 8.639], [7.637, 2.713, 6.131], [5.965, 9.334, 10.141], [2.061, 2.681, 15.122], [1.472, 2.885, 6.192], [6.026, 3.36, 11.209], [7.421, 7.223, 10.53], [4.821, 6.972, 12.944], [0.607, 7.782, 6.325], [2.56, 5.182, 12.159], [0.201, 0.11, 6.446], [7.527, 8.768, 10.572], [8.36, 4.038, 12.384], [7.43, 2.258, 15.841], [10.18, 1.859, 9.283], [4.419, 8.416, 12.407], [1.792, 2.91, 7.783], [9.182, 0.542, 6.134], [5.209, 4.73, 11.001], [8.595, 2.161, 9.406], [9.522, 5.233, 7.544], [8.081, 1.75, 10.903], [2.097, 2.092, 10.227], [10.381, 8.952, 8.88], [7.81, 1.194, 6.631], [5.103, 0.162, 6.667], [3.623, 8.076, 7.214], [0.573, 4.222, 9.529], [2.904, 1.618, 12.655], [5.194, 0.178, 8.275], [0.514, 9.245, 5.611], [6.644, 5.122, 7.218], [0.252, 3.848, 5.719], [9.777, 5.136, 5.957], [1.757, 2.47, 13.503], [3.356, 6.226, 13.133], [8.309, 4.967, 5.235], [0.449, 1.351, 18.86], [5.433, 8.459, 21.954], [5.434, 5.74, 21.77], [1.936, 6.994, 23.351], [1.935, 5.741, 21.77], [3.399, 1.536, 19.245], [9.081, 5.566, 19.657], [5.431, 1.739, 23.343], [7.194, 10.19, 19.995], [3.681, 0.446, 23.708], [6.126, 0.01, 14.668], [7.182, 9.577, 22.24], [0.183, 4.332, 22.257], [1.93, 3.214, 21.961], [3.948, 8.382, 18.529], [7.18, 2.886, 23.777], [8.93, 1.739, 23.346], [8.933, 3.217, 21.965], [5.953, 2.352, 18.61], [1.839, 7.888, 16.105], [5.702, 5.004, 17.797], [7.182, 8.141, 23.774], [1.926, 0.491, 21.756], [8.937, 5.745, 21.776], [8.93, 0.492, 21.757], [1.935, 8.461, 21.953], [8.731, 4.965, 17.817], [0.181, 2.886, 23.779], [5.431, 0.488, 21.756], [7.186, 4.777, 20.11], [3.683, 4.329, 22.25], [1.928, 0.349, 19.598], [0.156, 4.328, 20.162], [5.286, 5.56, 19.651], [3.684, 8.143, 23.772], [1.936, 5.222, 19.586], [7.199, 3.441, 17.496], [5.637, 6.255, 16.127], [5.362, 9.888, 18.093], [4.116, 4.826, 15.618], [5.434, 6.993, 23.352], [1.716, 9.058, 14.694], [8.55, 7.501, 19.184], [0.48, 6.682, 19.42], [7.18, 0.444, 23.713], [3.686, 5.698, 23.725], [6.945, 7.768, 16.648], [0.136, 9.654, 20.144], [1.877, 9.066, 18.039], [3.684, 9.577, 22.236], [8.83, 6.82, 14.458], [3.852, 7.552, 16.651], [7.184, 5.698, 23.73], [3.716, 4.347, 20.168], [8.934, 8.464, 21.962], [8.933, 9.846, 18.009], [9.113, 0.785, 19.475], [5.433, 3.213, 21.958], [0.191, 5.698, 23.733], [1.93, 1.739, 23.344], [10.167, 4.343, 15.508], [5.238, 0.838, 19.534], [7.135, 8.786, 18.378], [5.736, 7.501, 19.17], [0.185, 9.579, 22.238], [0.178, 0.444, 23.713], [8.936, 6.996, 23.358], [10.342, 8.352, 18.577], [7.183, 4.331, 22.255], [3.654, 9.618, 20.131], [3.681, 2.887, 23.774], [0.188, 8.142, 23.772], [9.13, 5.77, 15.913], [7.551, 8.74, 14.593], [2.343, 4.501, 15.823], [10.001, 2.002, 15.544], [1.7, 6.113, 15.199], [8.528, 2.325, 18.492], [0.321, 1.811, 13.423], [6.892, 1.898, 13.178], [8.691, 0.393, 14.535], [5.732, 7.088, 14.273], [7.293, 5.057, 15.79], [2.062, 8.458, 12.638], [3.626, 4.454, 11.198], [9.691, 0.057, 12.356], [5.527, 10.413, 12.432], [3.362, 6.674, 19.348], [10.365, 7.389, 16.756], [8.221, 6.205, 12.293], [2.01, 4.594, 17.644]]}, "structure_after_r2SCAN": {"cell_angstrom": [10.5, 10.5, 29.0], "elements": "Si O O Si O O O O O O O O O O Si O O O O Si O Si O Si O O O Si O O Si O Si Si O O O O O Si O O Si Si Si Si Si O O O O O O Si Si O O O Si Si Si Si O O O O O O Si Si O O O O O Hf O O Hf Hf O O O Hf Hf O Hf O Hf O O Hf O O O O O O O O O O Hf Hf O Hf O Hf Hf Hf O O Hf O O O O O O O O Hf O O O O O O Hf O O Hf O Hf Hf O Hf O Hf Hf Hf O O O Nb Ca Nb Ca O O O O O O O Ca O Ca Ca O O Ca O", "tags": "0110000011001011011111110101001001100110111010111110011011000011000001101222211212122212221112222212212111211111211122111211212112221111222121221111111111111111111", "positions_angstrom": [[5.218, 5.362, 7.986], [1.653, 6.139, 11.271], [8.456, 3.778, 9.34], [4.324, 3.213, 6.097], [1.137, 1.319, 5.913], [6.629, 0.207, 6.116], [0.399, 10.289, 8.067], [4.559, 6.758, 7.427], [1.744, 3.984, 12.935], [1.372, 10.21, 11.535], [2.836, 3.386, 5.455], [2.194, 7.564, 6.643], [0.905, 8.147, 9.831], [7.838, 1.337, 8.233], [1.058, 2.681, 9.197], [9.716, 6.089, 10.134], [4.456, 1.588, 6.226], [8.957, 9.267, 9.716], [5.672, 5.82, 12.102], [7.215, 1.002, 14.628], [5.395, 5.352, 9.556], [4.574, 9.737, 9.416], [3.862, 0.093, 10.636], [7.415, 2.815, 12.008], [0.028, 6.51, 5.495], [7.616, 9.332, 12.053], [10.154, 7.907, 7.648], [0.339, 7.015, 10.859], [5.563, 3.87, 5.221], [4.366, 4.037, 7.52], [2.471, 0.798, 11.218], [4.326, 9.26, 6.274], [7.028, 4.199, 5.923], [9.664, 4.849, 9.103], [10.279, 7.7, 12.175], [3.38, 8.829, 8.639], [7.637, 2.713, 6.131], [5.963, 9.232, 10.1], [1.905, 2.553, 15.041], [1.472, 2.885, 6.192], [6.056, 3.339, 11.232], [7.453, 7.134, 10.504], [4.786, 6.87, 13.01], [0.607, 7.782, 6.325], [2.556, 5.112, 12.125], [0.201, 0.11, 6.446], [7.522, 8.68, 10.549], [8.371, 3.956, 12.463], [7.405, 2.029, 15.89], [10.173, 1.835, 9.276], [4.405, 8.329, 12.495], [1.792, 2.91, 7.783], [9.182, 0.542, 6.134], [5.23, 4.7, 11.006], [8.592, 2.151, 9.413], [9.522, 5.233, 7.544], [8.08, 1.72, 10.904], [2.093, 1.988, 10.191], [10.381, 8.952, 8.88], [7.81, 1.194, 6.631], [5.103, 0.162, 6.667], [3.623, 8.076, 7.214], [0.583, 4.179, 9.542], [2.877, 1.568, 12.631], [5.194, 0.178, 8.275], [0.514, 9.245, 5.611], [6.644, 5.122, 7.218], [0.252, 3.848, 5.719], [9.777, 5.136, 5.957], [1.679, 2.404, 13.406], [3.326, 6.112, 13.159], [8.309, 4.967, 5.235], [0.25, 0.983, 18.998], [5.232, 8.036, 22.03], [5.233, 5.317, 21.846], [1.735, 6.572, 23.427], [1.734, 5.318, 21.846], [3.21, 1.148, 19.403], [8.893, 5.148, 19.72], [5.23, 1.316, 23.419], [6.992, 9.8, 20.093], [3.48, 0.023, 23.784], [6.084, -0.129, 14.647], [6.981, 9.154, 22.316], [-0.018, 3.909, 22.333], [1.729, 2.792, 22.037], [3.762, 7.98, 18.639], [6.978, 2.464, 23.853], [8.729, 1.316, 23.421], [8.731, 2.795, 22.04], [5.727, 1.935, 18.589], [1.688, 7.675, 16.182], [5.548, 4.654, 17.844], [6.981, 7.718, 23.849], [1.725, 0.068, 21.832], [8.736, 5.323, 21.852], [8.728, 0.07, 21.832], [1.734, 8.039, 22.029], [8.588, 4.617, 17.844], [-0.021, 2.463, 23.855], [5.23, 0.066, 21.831], [6.989, 4.354, 20.162], [3.481, 3.906, 22.326], [1.734, -0.054, 19.676], [-0.031, 3.921, 20.232], [5.082, 5.148, 19.714], [3.483, 7.72, 23.848], [1.741, 4.816, 19.642], [7.036, 3.087, 17.604], [5.5, 5.961, 16.189], [5.17, 9.483, 18.189], [3.979, 4.587, 15.609], [5.232, 6.57, 23.428], [1.586, 8.919, 14.829], [8.365, 7.094, 19.273], [0.281, 6.271, 19.478], [6.978, 0.022, 23.788], [3.485, 5.275, 23.8], [6.834, 7.455, 16.73], [-0.051, 9.25, 20.226], [1.694, 8.716, 18.138], [3.482, 9.155, 22.312], [8.693, 6.621, 14.511], [3.677, 7.236, 16.738], [6.983, 5.275, 23.806], [3.514, 3.938, 20.234], [8.733, 8.041, 22.038], [8.737, 9.464, 18.113], [8.92, 0.403, 19.584], [5.232, 2.791, 22.034], [-0.01, 5.276, 23.809], [1.728, 1.316, 23.42], [10.092, 4.178, 15.529], [5.049, 0.451, 19.598], [6.952, 8.4, 18.505], [5.548, 7.09, 19.249], [-0.017, 9.157, 22.314], [-0.023, 0.022, 23.789], [8.735, 6.573, 23.434], [10.144, 7.954, 18.668], [6.981, 3.909, 22.331], [3.454, 9.216, 20.219], [3.479, 2.464, 23.849], [-0.014, 7.719, 23.848], [8.954, 5.527, 15.951], [7.453, 8.56, 14.743], [2.196, 4.332, 15.831], [9.976, 1.879, 15.395], [1.601, 5.949, 15.188], [8.291, 1.996, 18.715], [0.248, 1.739, 13.256], [6.889, 1.798, 13.19], [8.66, 0.236, 14.491], [5.616, 6.926, 14.389], [7.141, 4.803, 15.809], [2.051, 8.386, 12.766], [3.65, 4.39, 11.195], [9.66, -0.071, 12.282], [5.538, 10.295, 12.421], [3.178, 6.265, 19.434], [10.216, 7.085, 16.81], [8.301, 6.131, 12.268], [1.861, 4.348, 17.652]]}, "run_times": ["melt and quench of 2 cells with the learned potential PET-MAD, 64 runs (163 atoms): 3,437 to 7,328 s each on 4 vCPUs (AMD EPYC).", "r²SCAN relaxation, 128 runs (163 atoms): 124 to 927 s each on 16 vCPUs (AMD EPYC, Intel Xeon).", "HSE06 single point, 4 runs (163 atoms): 582 to 1,084 s each on 16 vCPUs (AMD EPYC, Intel Xeon)."]}